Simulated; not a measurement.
{"film": "Ir", "face": "Ir(111)", "precursor": "IrCl(CO)3", "co_reactants": ["CH3OH"], "about": "A calculated cycle of thermal atomic layer deposition (ALD), in growth on one face of the film itself, so it says nothing of nucleation on another material. Its values are calculated, and use a measurement only where they say so. The precursor and the process may never have been tried, and volatility wasn't calculated. * marks an adsorbed species, (g) a gas and (s) a solid. Formulas show which atoms are joined, and no multiple bonds.", "caveat": "In rev-vdW-DF2's tests of this slab with Cl, CO and an adatom, a finer k-mesh than the energies' moved an energy of adsorption by up to 0.02 eV (1.0%), a wider cell (where the site was the same) by 0.05 eV (2.3%), and more held layers by 0.06 eV (2.9%), where the percentages are of those energies' mean size.", "series": ["Thermal ALD on Ir(111) with CH3OH, in which the metal's precursor changes", "Thermal ALD on Ir(111) from IrCl(CO)3, in which the co-reactant changes", "Thermal ALD from IrCl(CO)3 and CH3OH, in which the film or its face changes"], "conditions": "IrCl(CO)3 at 10 Pa for 2 s, then CH3OH at 100 Pa for 10 s, each followed by 5 s in vacuum.", "method": {"slab": "The slab was cut from the crystal at rev-vdW-DF2's lattice (a = 3.859 Å), and is 11.1 Å thick, with its lowest 67% of atoms held.", "dft": "Plane-wave PAW DFT in our DFT code. Each adsorbed fragment and each step was calculated alone on a slab about 11 to 14 Å wide. Learned potentials proposed poses and paths, and rev-vdW-DF2 gave the structures and the adsorbates' harmonic vibrations. r²SCAN+rVV10, optB88-vdW and RPBE are single points on those. optB88-vdW is close kin to rev-vdW-DF2, so their agreement shows little. RPBE has no dispersion, and can leave a molecule unbound on those structures, which acts as a false barrier to its landing, so its kinetics means little for bulky precursors.", "network": "The steps were listed by rule: the loss of each ligand, the scissions of small fragments, chosen transfers of H and of ligands, and the ways to volatile products. A step outside that list may be faster. A metal complex or silane that any of our cycles doses is taken only in the pose in which it lands, even where a step makes it on the face. Some have a form that is lower by 0.2 to about 2 eV, so such a step can be far too slow. No step here joins C* to C2*, which can matter. ", "rates": "Harmonic transition-state theory, on the adsorbates' own modes less a saddle's lowest, with those under 50 cm⁻¹ raised to that, and ideal gases with their full entropy. There's no tunnelling, and equivalent paths count once. Diffusion and a molecule's landing in its adsorbed state are assumed to have no barrier. An atom joins or leaves a solid, with no barrier, as a bare adatom. On a flat face a lone one usually lies well above the solid, so the last ligand may leave more easily at a real step or island. A metal atom can also do so with one of the face's O, as at a kink, and in a further run with one halogen. Either can give etching, which may or may not be real. Where DFT's layers of a compound film's own elements, or of Al or Zn, gather into islands, atoms also pass straight between those and the solids, which can speed etching as well as growth, though a step's values are a lone adatom's. Other atoms first have to leave theirs.", "simulation": "Our own mean-field rate equations, with 15 sites a nm² and nothing fitted to measurements, ran from the clean face for up to 100 cycles. Residues can go on building up for thousands, so even a growth that isn't marked as still changing may later fall, or stop. By-products never return, one with a metal, Si or B but no C or H leaves no faster than its vapour pressure in that functional allows (where it isn't also a reactant, and the calculated solids and 100 Pa of O2 can make it up; RPBE's is often many powers of ten above the others', and can give false etching), and the face keeps its structure. In a cycle, residues stay on top and block the face, and a solid that their chemical potentials favour is only noted. The precursor was also run by itself, on the steps that all its cycles on this face share, and once more with its metal's carbides, nitrides, oxides and phosphides free to grow and one atomic layer of the film within reach. Any carbon of its own can also become graphite, with no barrier, in a third such run, and in no other. In those three its own O, and its N except on a nitride, are crowded as its other fragments are. No other solid has a surface of its own, so the model can miss the growth of an oxide that ends a real window. The cycles ended sooner only where they repeated exactly, or were very slow to integrate. Any others are marked as still changing if their deposit varied by over 5% plus 0.005 atoms a nm² in the last 30, unless they swing. A swing's mean can depend on the time steps. Bare foreign adatoms that are under 1e-20 a site name no solid, unless the face also holds islands of them, or bare carbon chains. A gas whose solids weren't calculated is assumed to have another halide's vapour pressure: IrCl3 takes IrI3's. In rev-vdW-DF2 at 300 °C, 37 pairs of one metal's like chlorides, bromides and iodides, of which at least one was under 100 Pa, differed by a mean 0.8 powers of ten (6% of the free energy of vaporisation), and Mo's and Rh's fluorides by up to 4.", "crowding": "A fragment's binding weakens as in DFT's layers of it, or of one with the same two or more atoms other than H, and steeply beyond the densest, which a small cell can make too sharp for a large ligand. Any other, and NH3, is raised by the layer's spreading pressure times its van der Waals footprint, and if it's volatile by at most its binding. Any attraction in DFT's layers is left out, unless single atoms gather into islands. A gas with a calculated vapour pressure counts as volatile above 1e-4 Pa, a sharp switch that can itself start or stop the growth. Only this cycle's own layers lend their curves, so another cycle on this face may crowd the same fragment differently. A molecule that may lie on top of the layer takes almost no room, so one that evaporates slowly can pile up past a layer. A metal complex's saddle is raised as its reactants are, and any other by the mean of its two sides. There are no hydrogen bonds between unlike species, so NH3 and H2O are hindered too much. In 5678 of our rev-vdW-DF2 calculations of a fragment or a saddle in a layer of another, made after this rule was chosen, the mean rise was 0.52 eV, and 0.80 eV by this rule, whose mean error was 0.50 eV (77% of the rises' mean size). 40% of those layers were of O, CO, Cl or F, and 75% on pure metals. A full layer can jam, since a step's products need their whole size in it, which can give a false lack of growth. Growth can be very sensitive to those sizes: making one residue 7% smaller cut one cycle's a hundredfold, and giving fragments that differ only in H their own sizes, in place of one, moved some onsets by over 200 K, in several functionals alike. The model also assumes that H crowds only H, that bare metal atoms crowd only each other, that a co-reactant's own O, N, halogen, Si, B, Al or Zn species crowd only each other (but for O beside a halide or oxide precursor), and that all the rest crowd each other. In DFT's layers those groups do crowd each other. The assumption stands in for a real layer's defects and for reactions on top of it, so the groups' amounts can add up to more than a real face holds. One further run has a single group."}, "checks_against_measurements": ["This model missed our pass mark against published processes (70% of each outcome right, and temperatures within 50 K, better than guessing their median and 75% in order). So did an earlier version, whose cases guided its changes. It ran at its own doses, on flat faces, and is fitted to no case, but wasn't built blind to any. Growth counted, self-limited or not, at any temperature that the paper tried, unless one foreign solid stayed favoured. The figures are rev-vdW-DF2's. Its new cases are too few for a pass. Of 6 processes that grew the metal, it grew it in 3, but all of those are just old cases with one more dose. In 6 that grew an oxide or a nitride, it grew no metal, but nothing else either. For 7 precursors, its temperatures of decomposition were a mean 219 K from the published ones (42% of the absolute temperature; +162 K with its sign), or 120 K (23%; +40 K) if their carbon can become graphite, against 85 K for guessing their median. Many of the published ones are only upper bounds, and one is disputed. On the old cases, which are no test of the changes, it grew the metal in 19 of the 24 that did (RPBE in 4, and rev-vdW-DF2 in 2 if every adsorbate crowds every other), and wrongly in 3 of the 11 that didn't. It was off by 78 K (16%; +58 K) in 18 lowest reported temperatures of growth, against 47 K for guessing, and by 267 K (50%; +255 K) in 8 of decomposition, or 126 K (24%; +37 K) with graphite, against 86 K. Temperatures outside 50 to 650 °C count as those ends, and without graphite 9 of the 15 precursors didn't decompose below 650 °C. Most of the processes that grew the metal burn the ligands of Ru, Rh or Ir, and none confirms the model's growth from a chloride, or of a silicide or an aluminide.", "Against the tabulated enthalpies of 26 whole reactions of 12 precursors (halides, carbonyls and RuO₄), for each molecule of precursor, the mean absolute error was 1.57 eV (47% of the mean size) in rev-vdW-DF2, 1.59 (47%) in r²SCAN+rVV10, 1.94 (57%) in optB88-vdW and 1.76 (52%) in RPBE. Every one was too far uphill in every method, so the methods' spread doesn't show this error. VASP repeated three of them in all but RPBE, and was a further 0.05 to 0.36 eV uphill (2% to 13% of the error). In rev-vdW-DF2, 93 differences between them of over 0.3 eV (5.1 on average) were 15% off, and 95% had the right sign. So rev-vdW-DF2 missed our pass mark (0.5 eV and 15%). For 3 that burn two precursors' ligands, the mean absolute error was 5.53 eV (8.9% of the mean size) in rev-vdW-DF2, 4.46 (7.1%) in r²SCAN+rVV10, 5.67 (9.1%) in optB88-vdW and 4.88 (7.8%) in RPBE. So rev-vdW-DF2 missed our pass mark (the same).", "Against 15 barriers of small molecules on Ru, Rh, Ir and NiAl, derived from measurements (three are those of functionals that match molecular beams, one of them RPBE), the mean absolute error was 0.41 eV (46% of the mean size) in rev-vdW-DF2, 0.50 (55%) in r²SCAN+rVV10, 0.35 (39%) in optB88-vdW and 0.16 (18%) in RPBE. On average rev-vdW-DF2 put the 7 from the gas 0.56 eV (77%) too low, the 5 splittings on the surface 0.29 eV (31%) too low and the 3 recombinations 0.28 eV (22%) too high. In rev-vdW-DF2, 29 differences between them of over 0.2 eV (0.87 on average) were 58% off, and 86% had the right sign. So rev-vdW-DF2 missed our pass mark (0.2 eV and 25%, with differences under 50% off and 85% right in sign). RPBE met it. Trends between faces are barely tested. No measured case had a halogen, a precursor or a large ligand, or was on Mo or a silicide.", "Against 9 binding energies of H, O and small molecules on Ru, Rh and Ir, derived from measurements, the mean absolute error was 0.33 eV (29% of the mean size) in rev-vdW-DF2, 0.49 (43%) in r²SCAN+rVV10, 0.33 (29%) in optB88-vdW and 0.29 (25%) in RPBE. In rev-vdW-DF2, all of them were too strong. RPBE's error is mostly that of NH₃ and two alkanes, which it binds too weakly or not at all. In rev-vdW-DF2, 7 differences between them of over 0.2 eV (0.61 on average) were 25% off, and 100% had the right sign. So rev-vdW-DF2 missed our pass mark (0.2 eV and 25%, with differences under 50% off and 85% right in sign). Trends between faces are barely tested. No measured case had a halogen, a precursor or a large ligand, or was on Mo or a compound."], "this_network": {"fragments": 46, "steps": {"with a saddle": 71, "with an estimated top": 2, "dropped, since a fragment of theirs falls apart by itself": 1}, "layers": 11}, "how_steps_are_given": "Each functional's list is the reaction energy and the barrier (electronic, in eV), and log10 of the rate constant per second at 200, 300 and 400 °C. All are for the bare face, and count from reactants that lie apart, so crowding changes them. A rate is the constant times each reactant's coverage, and a landing's is for one site at its dose's pressure. The bonds and the prefactor are rev-vdW-DF2's, and the prefactor goes with the electronic barrier at 300 °C. The lists of fastest steps rank only scissions, chosen transfers and desorption, and not additions or most other reverse steps, which may be faster.", "cycle": {"simulation": "rev-vdW-DF2's at 200 °C", "outcome": "unlimited growth", "its last cycle's balance for each Ir atom, to two figures, without traces but with side reactions, which an endless supply of gas can make huge": "IrCl(CO)3(g) → Ir(s) + 0.5 Cl2(g) + 3 CO(g)", "doubt": "For its gases to leave at 200 °C, the model's crowding has to weaken their binding: Cl2's by at least 2.0 eV. On a real face they may stay, or react in another way.", "route": "One closed route along that cycle's net flows, for one unit of Ir. Others run beside it, so its net reaction needn't be the balance. On balance this route takes up no CH3OH.", "net": {"reaction": "IrCl(CO)3(g) → Ir(s) + 1/2 Cl2(g) + 3 CO(g)", "electronic energy, and free energy at 200, 300 and 400 °C with each gas at 1 bar, in eV": {"rev-vdW-DF2": [2.79, 1.04, 0.71, 0.38], "r²SCAN+rVV10": [2.98, 1.23, 0.9, 0.57], "optB88-vdW": [2.81, 1.06, 0.72, 0.4], "RPBE": [2.94, 1.19, 0.85, 0.53]}, "agreement": "The functionals agree on the sign at 300 °C, where they differ by up to 0.19 eV, or 24% of its mean size.", "by_other_methods": {"about": "Enthalpy at 298 K, partly from measurement. The gases and the solid's free atoms are in each method, in Gaussians, with rev-vdW-DF2's vibrations. The atoms condense by their elements' measured enthalpies of sublimation (CRC Handbook, 2000), and a compound forms from its elements in rev-vdW-DF2. It has no spin–orbit coupling, whose lowering of a heavy atom would put deposition further downhill. No rate or simulation uses it. Against the tabulated enthalpies of 12 reductions of gaseous halides and oxides by H₂, the mean absolute error was 0.46 eV (20% of the mean size) in ωB97M-V, 0.55 (23%) in ωB97M(2) and 0.35 (15%) in CCSD(T). So ωB97M-V missed our pass mark (0.5 eV and 15%). On the 26 reactions by which the slabs' methods were checked, the mean absolute error was 0.72 eV (21% of the mean size) in ωB97M-V, 0.85 (25%) in ωB97M(2) and 0.32 (9.4%) in CCSD(T). On the 3 that burn ligands, the mean absolute error was 1.68 eV (2.7% of the mean size) in ωB97M-V, 1.68 (2.7%) in ωB97M(2) and 0.32 (2.1%) in CCSD(T) (on the 1 that gave a value). No scored case had Rh or Ir.", "enthalpy_at_25_°C_eV": {"CCSD(T)": 2.27, "ωB97M-V": 2.01, "ωB97M(2)": 2.8}}}, "doses": [{"dose": "IrCl(CO)3", "sum": "IrCl(CO)3(g) → Ir(s) + 1/2 Cl2(g) + 3 CO(g)", "steps": [{"step": "IrCl(CO)3(g) → IrCl(CO)3*", "rev-vdW-DF2": [-3.33, 0.0, 3.7, 3.6, 3.6], "r²SCAN+rVV10": [-3.95, 0.0, 3.7, 3.6, 3.6], "optB88-vdW": [-3.24, 0.0, 3.7, 3.6, 3.6], "RPBE": [-1.56, 0.0, 3.7, 3.6, 3.6]}, {"step": "IrCl(CO)3* → IrCl(CO)2* + CO*, with no saddle by assumption", "note": "Many starts of IrCl(CO)3* fell apart as they relaxed on the learned potential PET-MAD, so the simulation lets it split and rejoin with no saddle, beside any path that has one. DFT didn't test that.", "reaction_energy_eV": {"rev-vdW-DF2": -0.59, "r²SCAN+rVV10": -0.6, "optB88-vdW": -0.61, "RPBE": -0.77}}, {"step": "IrCl(CO)2* → IrCl(CO)* + CO*", "rev-vdW-DF2": [-0.39, 0.41, 8.8, 9.6, 10.1], "r²SCAN+rVV10": [-0.48, 0.4, 9.0, 9.7, 10.2], "optB88-vdW": [-0.37, 0.41, 8.9, 9.6, 10.2], "RPBE": [-0.35, 0.41, 8.9, 9.6, 10.2], "bonds_at_the_saddle": "Ir–C 3.17 Å", "log10_prefactor": 13.2}, {"step": "IrCl(CO)* → IrCl* + CO*", "rev-vdW-DF2": [-0.28, 0.41, 9.0, 9.8, 10.3], "r²SCAN+rVV10": [-0.27, 0.46, 8.5, 9.4, 10.0], "optB88-vdW": [-0.31, 0.37, 9.4, 10.1, 10.6], "RPBE": [-0.58, 0.18, 11.5, 11.8, 12.0], "bonds_at_the_saddle": "Ir–C 2.63 Å", "log10_prefactor": 13.4}, {"step": "IrCl* → Ir* + Cl*", "rev-vdW-DF2": [0.87, 1.1, 0.7, 2.8, 4.2], "r²SCAN+rVV10": [0.85, 1.14, 0.4, 2.5, 4.0], "optB88-vdW": [0.91, 1.09, 0.9, 2.9, 4.3], "RPBE": [1.25, 1.41, -2.5, 0.1, 2.0], "bonds_at_the_saddle": "Ir–Cl 3.48 Å", "log10_prefactor": 12.5}, {"step": "CO* → CO(g)", "times": "3", "rev-vdW-DF2": [2.18, 2.18, -6.5, -2.7, 0.0], "r²SCAN+rVV10": [2.43, 2.43, -9.2, -4.8, -1.8], "optB88-vdW": [2.13, 2.13, -6.0, -2.3, 0.4], "RPBE": [1.8, 1.8, -2.5, 0.7, 2.9], "log10_prefactor": 16.5}, {"step": "2 Cl* → Cl2(g)", "times": "1/2", "note": "No minimum was found for Cl2*, whose pieces stand for it.", "rev-vdW-DF2": [3.61, 3.61, -22.0, -15.5, -10.9], "r²SCAN+rVV10": [4.18, 4.18, -28.1, -20.5, -15.2], "optB88-vdW": [3.5, 3.5, -20.9, -14.6, -10.1], "RPBE": [2.54, 2.54, -10.6, -6.1, -2.9], "log10_prefactor": 16.2}, {"step": "Ir* → Ir(s)", "reaction_energy_eV": {"rev-vdW-DF2": -1.83, "r²SCAN+rVV10": -1.93, "optB88-vdW": -1.73, "RPBE": -1.72}}]}]}, "competing_reactions": {"fastest_steps_of_each_reactant_and_ligand": {"IrCl(CO)3*": [{"step": "IrCl(CO)3* → IrCl(CO)2* + CO*", "rev-vdW-DF2": [-0.59, 0.02, 12.4, 12.5, 12.5], "r²SCAN+rVV10": [-0.6, 0.02, 12.4, 12.4, 12.5], "optB88-vdW": [-0.61, 0.03, 12.4, 12.4, 12.4], "RPBE": [-0.77, 0.02, 12.4, 12.5, 12.5], "bonds_at_the_saddle": "Ir–C 2.74 Å", "log10_prefactor": 12.7}, {"step": "IrCl(CO)3* → Ir(CO)3* + Cl*", "rev-vdW-DF2": [-0.18, 0.13, 11.3, 11.5, 11.7], "r²SCAN+rVV10": [-0.14, 0.19, 10.6, 11.0, 11.2], "optB88-vdW": [-0.15, 0.15, 11.1, 11.3, 11.5], "RPBE": [-0.35, 0.11, 11.5, 11.7, 11.8], "bonds_at_the_saddle": "Ir–Cl 2.79 Å", "log10_prefactor": 12.7}, {"step": "IrCl(CO)3* + H* → Ir(CO)3* + HCl*", "rev-vdW-DF2": [1.0, 1.1, 2.3, 4.2, 5.6], "r²SCAN+rVV10": [1.22, 1.29, 0.2, 2.6, 4.2], "optB88-vdW": [0.96, 1.11, 2.1, 4.1, 5.6], "RPBE": [0.6, 0.95, 3.9, 5.6, 6.8], "bonds_at_the_saddle": "Ir–Cl 3.61 Å, Cl–H 1.36 Å", "log10_prefactor": 13.9}, {"step": "IrCl(CO)3* → IrCl(CO)3(g)", "rev-vdW-DF2": [3.33, 3.33, -16.6, -10.5, -6.3], "r²SCAN+rVV10": [3.95, 3.95, -23.2, -16.0, -11.0], "optB88-vdW": [3.24, 3.24, -15.6, -9.7, -5.6], "RPBE": [1.56, 1.56, 2.3, 5.0, 6.9], "log10_prefactor": 18.7}], "CH3OH*": [{"step": "CH3OH* → CH3OH(g)", "rev-vdW-DF2": [0.71, 0.71, 9.6, 10.7, 11.4], "r²SCAN+rVV10": [0.9, 0.9, 7.5, 9.0, 10.0], "optB88-vdW": [0.73, 0.73, 9.4, 10.5, 11.3], "RPBE": [0.04, 0.04, 13.0, 13.1, 13.1], "log10_prefactor": 16.9}, {"step": "CH3OH* → CH2OH* + H*", "rev-vdW-DF2": [-0.22, 0.72, 6.8, 7.9, 8.7], "r²SCAN+rVV10": [-0.32, 0.75, 6.5, 7.7, 8.5], "optB88-vdW": [-0.16, 0.81, 5.9, 7.1, 8.1], "RPBE": [-0.01, 0.75, 6.5, 7.7, 8.5], "bonds_at_the_saddle": "C–H 1.53 Å", "log10_prefactor": 14.3}, {"step": "CH3OH* → CH3O* + H*", "rev-vdW-DF2": [0.16, 0.7, 6.9, 7.8, 8.5], "r²SCAN+rVV10": [0.09, 0.77, 6.2, 7.2, 8.0], "optB88-vdW": [0.17, 0.73, 6.6, 7.6, 8.3], "RPBE": [0.36, 0.81, 5.7, 6.9, 7.7], "bonds_at_the_saddle": "O–H 1.46 Å", "log10_prefactor": 14.0}], "CO*": [{"step": "CO* → CO(g)", "values": "as above"}, {"step": "CO* → C* + O*", "rev-vdW-DF2": [1.25, 3.12, -20.5, -14.8, -10.8], "r²SCAN+rVV10": [1.18, 3.24, -21.8, -15.9, -11.8], "optB88-vdW": [1.36, 3.23, -21.7, -15.8, -11.7], "RPBE": [1.66, 3.49, -24.5, -18.1, -13.6], "bonds_at_the_saddle": "C–O 1.82 Å", "log10_prefactor": 12.6}]}, "the_precursor_alone": {"about": "One dose and purge of the precursor on the clean face at 400 °C, in rev-vdW-DF2's simulation.", "gases_given_off_less_taken_up_per_nm2": {"CO(g)": 6700, "IrCl(CO)3(g)": -2200, "Cl2(g)": 1100, "Cl(g)": 0.019}, "left_on_each_nm2": {"Cl*": 7.8}, "doubt": "For its gases to leave at 400 °C, the model's crowding has to weaken their binding: Cl2's by at least 1.3 eV. On a real face they may stay, or react in another way.", "one_of_its_routes": "IrCl(CO)3(g) → Ir(s) + 1/2 Cl2(g) + 3 CO(g)", "steps": [{"step": "IrCl(CO)3(g) → IrCl(CO)3*", "values": "as above"}, {"step": "IrCl(CO)3* → IrCl(CO)2* + CO*, with no saddle by assumption", "values": "as above"}, {"step": "IrCl(CO)2* → IrCl(CO)* + CO*", "values": "as above"}, {"step": "IrCl(CO)* → IrCl* + CO*", "values": "as above"}, {"step": "IrCl* → Ir* + Cl*", "values": "as above"}, {"step": "CO* → CO(g)", "times": "3", "values": "as above"}, {"step": "2 Cl* → Cl2(g)", "times": "1/2", "values": "as above"}, {"step": "Ir* → Ir(s)", "values": "as above"}]}, "by_thermodynamics": {"about": "Each reactant's most favourable overall reaction by itself or with the film, whatever its rate, among the calculated solids and this network's gases, by rev-vdW-DF2's free energy at 300 °C.", "IrCl(CO)3": {"reaction": "IrCl(CO)3(g) → Ir(s) + 3/2 C(s) + 3/2 CO2(g) + 1/2 Cl2(g)", "electronic energy, and free energy at 200, 300 and 400 °C with each gas at 1 bar, in eV": {"rev-vdW-DF2": [-1.01, -1.26, -1.31, -1.36], "r²SCAN+rVV10": [-1.0, -1.25, -1.3, -1.35], "optB88-vdW": [-0.83, -1.08, -1.13, -1.18], "RPBE": [-0.26, -0.51, -0.56, -0.61]}, "agreement": "The functionals agree on the sign at 300 °C, where they differ by up to 0.75 eV, or 70% of its mean size."}, "CH3OH": {"reaction": "CH3OH(g) → 1/4 CO2(g) + 3/4 CH4(g) + 1/2 H2O(g)", "electronic energy, and free energy at 200, 300 and 400 °C with each gas at 1 bar, in eV": {"rev-vdW-DF2": [-0.68, -0.99, -1.04, -1.09], "r²SCAN+rVV10": [-0.7, -1.01, -1.06, -1.11], "optB88-vdW": [-0.68, -0.99, -1.04, -1.1], "RPBE": [-0.78, -1.09, -1.15, -1.2]}, "agreement": "The functionals agree on the sign at 300 °C, where they differ by up to 0.11 eV, or 10% of its mean size."}}, "decomposition_in_the_gas": {"method": "Single points in Gaussian bases in our DFT code, on PBE0-D3(BJ) structures, for the single steps that a search with the learned potential OrbMol-v2 found likeliest. Saddles have transition-state theory's rates, and bonds that break without one a ceiling, from rejoining at every collision. The rates are for 10 Pa of the vapour in 100 Pa of N2, and are forward ones alone, so less is lost where the products rejoin. Surfaces, chains and routes of several steps aren't counted, and can be far faster. Against 5 measured rates of silanes' and aluminium alkyls' eliminations at high pressure, the rates were off by a mean factor of 18.1 in ωB97M-V, 19.8 in PBE0-D3(BJ) and 86.0 in r²SCAN-D4. As free-energy barriers, in ωB97M-V, 8 differences between them of over 0.2 eV (0.68 on average) were 29% off, and 100% had the right sign. So ωB97M-V missed our pass mark (tenfold, with differences under 50% off and 85% right in sign). No transition metal's rate was checked, nor the slowing at low pressure. These rates aren't in the simulation.", "IrCl(CO)3": {"fastest_at_400_°C": "IrCl(CO)3 → IrCl(CO)2 + CO", "log10 of a ceiling on the calculated channels' forward rate per second at 200, 300 and 400 °C": {"ωB97M-V": [0.7, 2.7, 3.9], "PBE0-D3(BJ)": [-0.1, 2.1, 3.5], "r²SCAN-D4": [0.0, 2.2, 3.6], "ωB97M(2)": [0.2, 2.4, 3.7], "CCSD(T)": [1.0, 2.9, 4.1]}}, "CH3OH": {"fastest_at_400_°C": "CH3OH → CH3 + OH", "log10 of a ceiling on the calculated channels' forward rate per second at 200, 300 and 400 °C": {"ωB97M-V": [-27.2, -20.1, -15.0], "PBE0-D3(BJ)": [-26.3, -19.3, -14.4], "r²SCAN-D4": [-24.5, -17.9, -13.2], "ωB97M(2)": [-27.5, -20.3, -15.2], "CCSD(T)": [-26.8, -19.7, -14.8]}}}}, "simulated_growth": {"about": "Simulated every 25 °C. Growth is the metal's atoms a nm² in the last cycle, and counts from 0.15. It's unlimited, as in chemical vapour deposition, if it's over 30 or if a dose of the precursor by itself still deposits over a quarter as much after 200 to 1,900 s of it, on the shared steps, which lack any traps or routes that this cycle's add. That deposit may then still be changing, by tenfold or more. What one reactant deposits otherwise is named at about that share, and etching is a net loss of the metal. Such rates assume an endless supply of gas. Self-limited growth needn't be saturated, since the cycle may clear the residues that stop a reactant by itself. A window is where growth is self-limited, the metal's share of the deposit is within 9 at.% of the film's, the precursor doesn't go on depositing with its residues, and no foreign solid is named. One is named only if it's favoured at the end of every dose (in unlimited growth, of the precursor's), among the elements and the incomplete set of compounds, nearly all binary, that were calculated. The face also has to hold over one atom a nm² of each of its foreign elements, even if only in whole ligands, so a solid may be favoured within a window too. Of several, the one that gains most for each of its atoms is named, though another may be more stable. All four functionals put every checked deposition from a halide, a carbonyl or RuO4 too far uphill, by about half of its enthalpy's mean size, so a lack of growth, or etching, may be false even where they agree.", "doubt": "The precursor's carbon has no sink in the model's main runs, so any that stays shuts the face, and limits the growth by assumption. A lack of deposition by the precursor alone, or a window's upper end, is therefore no sign that it's stable. In the other limit, if its carbon can also become graphite with no barrier, which may be too easy, the precursor alone first goes on depositing at 200 °C in rev-vdW-DF2. Only bare C atoms and chains become graphite, so any other fragments can jam the face, and delay that by over 100 K. IrCl3 (which is assumed to be as volatile as IrI3) leaves as fast as its vapour pressure in the model allows at 525 to 625 °C in rev-vdW-DF2; 575 to 650 °C in r²SCAN+rVV10; 550 to 650 °C in optB88-vdW. That rate is an upper bound, and the pressure can be several powers of ten off, so any etching, onset or end of growth there is unsure. At 200 to 250 °C in rev-vdW-DF2; 250 to 300 °C in r²SCAN+rVV10; 200 to 250 °C in optB88-vdW the face grows under a layer of IrCl3*, whose volatility is assumed and whose size is rough, so that growth may be false.", "rev-vdW-DF2": {"outcomes": {"50 °C": "no growth of Ir", "75 °C": "no growth of Ir, with solid C favoured", "100 to 175 °C": "no growth of Ir", "200 to 275 °C": "unlimited growth", "300 to 650 °C": "unlimited growth, with solid C favoured"}, "°C": [100, 150, 200, 250, 300, 350, 400], "Ir in a cycle": [0, 0.0097, 0.26, 4.1, 39, 280, 1700], "Ir from the precursor alone, with no sink for its carbon": [0.019, 0, 0.16, 3.2, 39, 340, 2200], "Ir from the precursor alone, if its residues can form solids, and its carbon graphite, with no barrier": [0.019, 0, 0.16, 3.2, 39, 340, 2200], "still_changing_in_the_last_cycle": "100 °C", "earlier_cycles_that_did_grow_where_the_last_doesn't,_if_ten_or_more": {"100 °C": 18}, "C left in broken ligands by its first dose": [0, 0, 0, 0, 0, 0, 0], "at_175_°C_where_the_cycles_give_no_growth": {"left_on_each_nm2": {"IrCl3*": 3.4, "Cl*": 0.1}, "most_limiting_step": "IrCl* → Ir* + Cl*, in the dose and purge of CH3OH. Its barrier on the bare face is 1.10 eV. Made ten times faster both ways, it raises the growth a few cycles later from 0.052 to 0.13, the most of 8 tried that pile up no residue. Over the last 20 of 200 more cycles the mean growth is 0.13 with that haste, and 0.052 without. It makes a bare adatom, which real growth may not need."}}, "r²SCAN+rVV10": {"outcomes": {"50 to 75 °C": "no growth of Ir", "100 °C": "no growth of Ir, with solid C favoured", "125 to 225 °C": "no growth of Ir", "250 to 325 °C": "unlimited growth", "350 to 650 °C": "unlimited growth, with solid C favoured"}, "°C": [100, 150, 200, 250, 300, 350, 400], "Ir in a cycle": [0.017, 0, 0.014, 0.26, 3.4, 26, 160], "Ir from the precursor alone, with no sink for its carbon": [0.021, 0, 0.0072, 0.16, 2.5, 26, 190], "Ir from the precursor alone, if its residues can form solids, and its carbon graphite, with no barrier": [0.021, 0, 0.0072, 0.16, 2.5, 26, 190], "earlier_cycles_that_did_grow_where_the_last_doesn't,_if_ten_or_more": {"150 °C": 10}, "C left in broken ligands by its first dose": [0, 0, 0, 0, 0, 0, 0], "at_225_°C_where_the_cycles_give_no_growth": {"left_on_each_nm2": {"IrCl3*": 3.4, "Cl*": 0.11}, "most_limiting_step": "IrCl* → Ir* + Cl*, in the dose and purge of IrCl(CO)3. Its barrier on the bare face is 1.14 eV. Made ten times faster both ways, it raises the growth a few cycles later from 0.061 to 0.16, the most of 8 tried that pile up no residue. Over the last 20 of 200 more cycles the mean growth is 0.16 with that haste, and 0.061 without. It makes a bare adatom, which real growth may not need."}}, "optB88-vdW": {"outcomes": {"50 to 175 °C": "no growth of Ir", "200 to 275 °C": "unlimited growth", "300 to 650 °C": "unlimited growth, with solid C favoured"}, "°C": [100, 150, 200, 250, 300, 350, 400], "Ir in a cycle": [0, 0.0087, 0.24, 3.7, 34, 250, 1600], "Ir from the precursor alone, with no sink for its carbon": [0.029, 0, 0.14, 2.8, 34, 300, 2000], "Ir from the precursor alone, if its residues can form solids, and its carbon graphite, with no barrier": [0.029, 0, 0.14, 2.8, 34, 300, 2000], "earlier_cycles_that_did_grow_where_the_last_doesn't,_if_ten_or_more": {"100 °C": 19}, "C left in broken ligands by its first dose": [0, 0, 0, 0, 0, 0, 0], "at_175_°C_where_the_cycles_give_no_growth": {"left_on_each_nm2": {"IrCl3*": 3.4, "Cl*": 0.099}, "most_limiting_step": "IrCl* → Ir* + Cl*, in the dose and purge of CH3OH. Its barrier on the bare face is 1.09 eV. Made ten times faster both ways, it raises the growth a few cycles later from 0.048 to 0.12, the most of 8 tried that pile up no residue. Over the last 20 of 200 more cycles the mean growth is 0.12 with that haste, and 0.048 without. It makes a bare adatom, which real growth may not need."}}, "RPBE": {"outcomes": {"50 to 175 °C": "no growth of Ir", "200 to 425 °C": "unlimited growth", "450 °C": "unlimited growth, with solid C favoured", "475 to 650 °C": "unlimited growth"}, "°C": [100, 150, 200, 250, 300, 350, 400], "Ir in a cycle": [0, 0.0068, 0.39, 5.2, 19, 110, 580], "Ir from the precursor alone, with no sink for its carbon": [0, 0, 0.13, 2.8, 19, 120, 700], "Ir from the precursor alone, if its residues can form solids, and its carbon graphite, with no barrier": [0, 0, 0.13, 2.8, 19, 120, 700], "C left in broken ligands by its first dose": [0, 0, 0, 0, 0, 0, 0], "at_175_°C_where_the_cycles_give_no_growth": {"left_on_each_nm2": {"IrCl*": 5.4, "IrCl2*": 0.065}, "most_limiting_step": "IrCl* → Ir* + Cl*, in the dose and purge of CH3OH. Its barrier on the bare face is 1.41 eV. Made ten times faster both ways, it raises the growth a few cycles later from 0.057 to 0.5, the most of 7 tried that pile up no residue. Over the last 20 of 200 more cycles the mean growth is 0.5 with that haste, and 0.057 without. It makes a bare adatom, which real growth may not need."}}, "rev-vdW-DF2, if every adsorbate crowds every other": {"50 to 175 °C": "no growth of Ir", "200 to 300 °C": "unlimited growth", "325 to 650 °C": "unlimited growth, with solid C favoured"}, "rev-vdW-DF2, if a metal atom can join or leave the film with one halogen, as at a kink": {"50 to 75 °C": "no growth of Ir", "100 to 225 °C": "unlimited growth", "250 to 650 °C": "unlimited growth, with solid C favoured"}}, "one_simulated_cycle": {"about": "Cycle 58 of rev-vdW-DF2's simulation at 200 °C, on each nm². Only the largest amounts are given.", "doses": [{"dose": "IrCl(CO)3", "gases_given_off_less_taken_up": {"CO(g)": 0.77, "IrCl(CO)3(g)": -0.26, "Cl2(g)": 0.098}, "left_after_its_purge": {"IrCl3*": 3.3, "Cl*": 0.18}}, {"dose": "CH3OH", "gases_given_off_less_taken_up": {"Cl2(g)": 0.029}, "left_after_its_purge": {"IrCl3*": 3.2, "Cl*": 0.42}}]}, "simulated_window_up_to_400_°C": {"rev-vdW-DF2": "none", "r²SCAN+rVV10": "none", "optB88-vdW": "none", "RPBE": "none", "agreement": "No functional has one.", "rev-vdW-DF2, if every adsorbate crowds every other": "none", "rev-vdW-DF2, if a metal atom can join or leave the film with one halogen, as at a kink": "none"}}